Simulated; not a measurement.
{"formula": "AcInTe2", "space_group": "R-3m", "property": "band gap", "method": {"name": "HSE06, without phonons or spin–orbit coupling, but for the values that name the coupling", "program": "dft", "known_error": "In our tests on 150 semiconductors to which it gave 1 to 4 eV, HSE06 missed the measured gap by 0.3 eV on average, and was up to about 1 eV too narrow in ionic ones."}, "notes": ["The change that spin–orbit coupling makes to the gap is from HSE06 made self-consistent with it.", "In our tests on 16 gaps under 4 eV, HSE06 with the coupling was 0.2 eV narrower than measured on average, and it can be 1 eV narrower in an ionic crystal.", "Coordinates of k are in the reciprocal axes of the conventional cell."], "structure": {"cell": {"a": 4.747, "c": 24.023}, "sites": [["In", "3a", 0, 0, 0], ["Ac", "3b", 0, 0, 0.5], ["Te", "6c", 0, 0, 0.2457]], "relaxed_in": "r²SCAN+rVV10", "starting_structure": "a calculated one from the Alexandria database"}, "values": {"band_gap_eV": 1.01, "gap_type": "indirect", "valence_top_at": "zone-boundary point k = (0, 0, 1.5)", "conduction_bottom_at": "zone-boundary point k = (0, 0.5, 1)", "least_direct_gap_eV": 1.64, "least_direct_gap_at": "zone-boundary point k = (0, 0, 1.5)", "band_gap_with_spin_orbit_eV": 0.95, "least_direct_gap_with_spin_orbit_eV": 1.55}, "ground_state": {"method": "r²SCAN+rVV10", "program": "dft", "energy_above_hull_meV_per_atom": 95, "band_gap_eV": 0.78, "band_gap_with_spin_orbit_eV": 0.74, "magnetic_order": "none"}, "run_times": {"this_property": ["HSE06 single point with band energies, 2 runs (4 atoms): 8 s (36 k-points, bands at 1 k-point) and 20 s (108 k-points, bands at 2 k-points) on 16 vCPUs.", "HSE06+SOC single point with band energies (4 atoms, 36 k-points, bands at 1 k-point): 2.1 min on 32 vCPUs (Intel Xeon).", "Together these used 74 vCPU-minutes."]}}